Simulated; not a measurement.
{"formula": "BiAlO3", "space_group": "R3m", "property": "spontaneous polarisation and its reversal", "method": {"name": "r²SCAN, by the Berry phase along a path from a relaxed non-polar structure, at 0 K", "program": "The DFT code, with our own scripts for that structure, the path, the branch and the barrier", "known_error": "In our tests on 22 ferroelectric phases, the polarisation at 0 K was typically 28% from the one measured at finite temperature and usually too high, by half or more in all five with barriers under 5 meV per atom. At worst it was 6.6 times the measured one in SrBi₂Ta₂O₉ and 3.5 times in Sn₂P₂S₆, or 1.9 and 2.3 times other published values, which we took up only after seeing those misses. No measurement tests the barrier or the field."}, "notes": ["The polarisation is the change from the reference, a non-polar structure halfway to the reversed crystal, on the one branch that the Berry phase follows over 5 points of a path from there to the crystal, which are interpolated and not relaxed. It is the charge that this route carries, and one that moves other atoms, or turns whole molecules, can give another size or the opposite sign.", "The reference was relaxed with its symmetry held, and is given with its own axes, origin and order of sites.", "The shifts of the crystal's sites run from the reference to the crystal, and are measured from the mean of the O atoms.", "The reference is the top of the path. Another route could be easier.", "The ideal field comes from the path's steepest slope of the energy against the polarisation, with the whole crystal turning over at once. Real crystals switch at far lower fields, by moving the walls between domains, if they don't break down first.", "References were sought only in the crystal's primitive cell. An antipolar order that needs a larger cell wasn't tried, and could lie far lower, even below the crystal.", "Where a cation has a lone pair, as Pb, Bi and Sn can, r²SCAN can greatly overstate the polar distortion, as it did in PbTiO₃ and Sn₂P₂S₆.", "The values leave out spin–orbit coupling.", "The remaining notes are on the crystal's structure and ground state.", "A measured crystal that otherwise matches it is reported with a distortion to a lower symmetry, which the calculated one lacks.", "The measured crystal that matches it was made under high pressure, and may be only metastable at normal pressure.", "With spin–orbit coupling a gap in r²SCAN is usually too narrow, so it needn't be nearer the real one than the gap without."], "caution": "The crystal's structure or ground state is in some doubt; see the notes after the results.", "structure": {"cell": {"a": 5.375, "c": 6.728}, "sites": [["Bi", "3a", 0, 0, 0], ["Al", "3a", 0, 0, 0.4416], ["O", "9b", 0.161, 0.839, 0.2483]], "relaxed_in": "r²SCAN", "starting_structure": "a calculated one from the Open Quantum Materials Database"}, "values": {"spontaneous_polarisation_μC_per_cm2": 104, "switching_barrier_upper_bound_meV_per_atom": 70.5, "polar_well_depth_upper_bound_meV_per_atom": 70.5, "ideal_switching_field_upper_bound_MV_per_cm": 15.1, "its_components_along_the_axes_μC_per_cm2": {"c": 104}, "quanta_between_branches_μC_per_cm2": {"c": 192}, "shifts_along_the_polarisation_Å": {"Bi": 0.57, "Al": 0.18, "O": 0.0}, "reference_band_gap_eV": 2.1, "reference_energy_above_the_crystal_meV_per_atom": 70.5, "reference_structure": {"space_group": "Pm-3m", "cell": {"a": 3.757}, "sites": [["Bi", "1a", 0, 0, 0], ["Al", "1b", 0.5, 0.5, 0.5], ["O", "3c", 0, 0.5, 0.5]]}}, "ground_state": {"method": "r²SCAN", "program": "dft", "energy_above_hull_meV_per_atom": 57, "magnetic_order": "none"}, "notes_on_the_results": {"notes": ["The path has a gap at every point that was calculated.", "The remaining notes are on the crystal's structure and ground state.", "The crystal's relaxation began in space group Cm with 5 atoms in the primitive cell, and ended within 0.03 Å of the higher symmetry of space group R3m.", "Another structure of this formula, one built by analogy with a form of BiGaO₃, in space group Pcca, lies 10 meV per atom below the crystal.", "Without spin–orbit coupling, a wide gap in r²SCAN of an oxide of Bi is typically within about 10% of the measured edge of absorption."]}, "run_times": {"this_property": ["r²SCAN relaxation, 2 runs (5 atoms): 11 s (175 k-points, 7 steps) and 13 s (686 k-points, 4 steps) on 4 vCPUs (Intel Xeon).", "r²SCAN single point with band energies, 2 runs (5 atoms, 256 k-points): 6 s (bands at 32 k-points) and 9 s (bands at 74 k-points) on 4 vCPUs (Intel Xeon).", "r²SCAN single point with Berry-phase polarisation, 5 runs (5 atoms, 9×9×9 k-mesh): 8 to 12 s each on 4 vCPUs (Intel Xeon), summing to 53 s.", "Together these used 6.1 vCPU-minutes."]}}